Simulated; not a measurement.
{"material": "amorphous SiO₂/largely crystalline HfO₂ with an oxide layer of 50% Ba and 50% Pa", "family": "dipole layers between amorphous silica and largely crystalline hafnia", "design": {"dopant": "Ba", "codopant": "Pa", "share": 50}, "added_cations_1e14_per_cm2": {"Ba": 3.63, "Pa": 3.63}, "method": "Learned potentials made this structure. NEP89 quenched the two films, and PET-MAD relaxed them, and then, with every mass set to 25 u, melted the middle of the stack at 5000 K, held it at 3200 K for 4.5 ps, cooled it to 1400 K in 9 ps and then to 100 K, and relaxed it. r²SCAN at 500 eV (PAW, Γ point, dipole correction) then relaxed it for up to 12 steps, towards 0.12 eV/Å. Atoms tagged 0 stayed where the potentials put them, and those tagged 2 moved as one body. The undoped stacks' and crystalline oxides' values were calculated beforehand in the DFT code, with the same PAW files. A threshold shift is the vacuum step of a blank, which is the same stack with a layer of HfO₂, less this stack's.", "check_against_measurements": "This method missed its check: for six elements, differences between mean shifts were 0.32 V off, where 0.25 was allowed and predicting no change gives 0.44. That supports a large change's direction, and not its size. The other quantities are unchecked. No measured shift was compared for Ba. No measured shift was compared for Pa.", "limits": "There is no silicon channel, gate metal or fixed charge, and the layer was put at the interface by hand. The potentials have no explicit long-range electrostatics. PET-MAD's energies favour large dipoles more than r²SCAN's do, so it probably exaggerates differences between layers. The slab's free faces can set its gap. The melt's height is fixed by an assumed volume for each oxide, which the added thickness mostly repeats.", "note": "This is one small glass. Its step scatters from glass to glass by 0.6 to 1.2 V, depending on the layer, so only the mean of many is a prediction. A state's shares are as the DFT code divides it among the atoms, and another division would give other shares.", "zero_of_the_shifts": "The blank only adds HfO₂ to HfO₂, which should shift nothing, yet its vacuum step lies 0.26 ± 0.05 V from that of the stack with no layer, for an unknown cause. So the zero of these shifts is unsure by about that much, and those from the blank were mostly more negative than the measured ones.", "threshold_shift_of_all_cells_V": {"mean": -0.665, "standard_error": 0.073, "cells": 128, "mean_from_the_stack_with_no_layer": -0.401}, "r2SCAN": {"vacuum_step_hafnia_less_silica_eV": -0.443, "slab_gap_eV": 3.199, "highest_filled_state_shares": {"O": 0.95, "Si": 0.0, "Hf": 0.04, "Ba": 0.0, "Pa": 0.0}, "lowest_empty_state_shares": {"O": 0.16, "Si": 0.0, "Hf": 0.04, "Ba": 0.0, "Pa": 0.8}, "threshold_shift_V": -0.305, "largest_force_left_eV_per_angstrom": 0.152, "dopants": {"Ba": {"effective_coordination_number": 5.73, "oxygen_bond_angstrom": 2.711, "share_of_its_oxygens_on_Si": 0.5, "share_of_its_oxygens_on_Hf": 0.36}, "Pa": {"effective_coordination_number": 4.95, "oxygen_bond_angstrom": 2.144, "share_of_its_oxygens_on_Si": 0.05, "share_of_its_oxygens_on_Hf": 0.74}}, "Si_O_Si_bridges": 46, "oxygens_on_one_Si": 5, "O_O_bonds": 0}, "structure_from_the_learned_potentials": {"cell_angstrom": [10.5, 10.5, 29.0], "elements": "O Si Si O Si Si O O O O O O O O Si Si O Si O O Si O Si O O O O O O O O O Si Si Si Si O Si O O O O O O O O O Si Si Si O O Si O Si Si Si O O Si O Si O O O O O O O O Si O O O O Hf O Hf Hf O O Hf O O Hf O O O O O O O O O Hf O O O O Hf Hf O Hf Hf Hf O O Hf O Hf O O Hf Hf Hf O Hf O Hf Hf O Hf O O O O O O O O O O O O Hf O O Hf O O Hf Hf O O Ba O Pa O Ba O O O Pa Ba O O Pa O O O O O Ba Pa O O", "tags": "0011110101001001111010101000011110000011100111111000010001011110000010012121122121112112222211121212122112222122222112121111111221211112222112121111111111111111111111", "positions_angstrom": [[3.792, 8.636, 7.456], [7.759, 6.128, 5.723], [9.796, 1.147, 9.208], [4.555, 9.246, 12.174], [10.321, 8.818, 8.656], [0.789, 10.088, 11.117], [2.529, 9.743, 5.527], [4.218, 5.212, 9.646], [0.84, 8.974, 7.33], [9.548, 7.406, 8.688], [9.82, 1.981, 7.859], [0.315, 0.647, 5.839], [0.467, 8.786, 10.158], [5.934, 2.507, 5.433], [5.158, 8.145, 8.198], [6.477, 1.551, 11.348], [9.743, 4.167, 11.912], [3.188, 1.048, 8.91], [5.44, 1.91, 12.541], [5.305, 6.587, 7.815], [0.278, 3.427, 12.998], [7.894, 6.068, 7.334], [3.693, 5.944, 10.998], [7.062, 10.428, 5.387], [6.318, 2.63, 10.055], [6.581, 5.103, 5.275], [7.075, 1.338, 7.585], [5.059, 8.904, 5.15], [7.426, 7.683, 5.314], [4.976, 8.341, 9.777], [2.093, 9.594, 11.878], [6.375, 0.336, 10.171], [9.629, 3.76, 10.346], [0.003, 4.905, 5.862], [1.467, 10.311, 6.612], [2.9, 5.617, 5.656], [6.392, 8.9, 7.455], [5.436, 4.038, 5.74], [2.478, 4.806, 11.296], [2.904, 7.396, 10.868], [0.664, 0.842, 10.065], [0.161, 3.307, 5.709], [8.515, 2.015, 5.536], [4.708, 5.929, 12.195], [9.895, 2.198, 13.629], [9.025, 2.238, 10.176], [2.926, 2.412, 9.819], [9.18, 0.791, 13.174], [6.093, 1.43, 8.896], [7.073, 1.446, 5.966], [10.377, 5.223, 7.461], [4.625, 1.343, 8.164], [3.629, 8.592, 5.82], [8.822, 4.956, 9.601], [6.535, 8.962, 5.816], [9.963, 1.967, 6.239], [4.356, 5.309, 8.08], [7.093, 3.436, 14.642], [9.2, 5.596, 5.141], [1.948, 3.365, 10.677], [3.252, 10.22, 9.81], [3.561, 9.017, 10.957], [9.312, 10.134, 8.772], [1.372, 5.433, 5.188], [4.016, 4.548, 5.069], [2.956, 5.472, 7.282], [5.168, 4.098, 7.356], [2.117, 0.875, 7.686], [7.775, 1.126, 12.343], [3.246, 7.139, 5.248], [9.157, 5.873, 8.314], [10.078, 10.315, 12.202], [4.291, 7.373, 23.931], [2.996, 7.644, 16.774], [0.794, 10.188, 23.886], [6.29, 0.575, 19.848], [6.06, 2.303, 18.766], [0.793, 3.568, 22.396], [4.294, 8.819, 22.409], [4.136, 0.834, 19.465], [6.045, 4.983, 21.914], [0.803, 0.891, 17.456], [1.472, 8.354, 14.748], [1.923, 9.773, 17.963], [4.292, 3.567, 22.398], [9.805, 2.309, 17.528], [1.446, 2.665, 12.077], [6.045, 10.233, 21.924], [0.792, 4.933, 23.871], [7.791, 10.187, 23.885], [7.795, 4.934, 23.871], [2.543, 4.982, 21.915], [7.228, 6.235, 19.728], [8.262, 1.011, 19.81], [2.712, 9.932, 19.794], [7.79, 2.129, 23.927], [7.639, 8.961, 20.323], [7.79, 7.374, 23.93], [2.174, 5.538, 18.297], [6.042, 6.229, 23.501], [6.039, 7.855, 19.31], [4.291, 2.127, 23.929], [0.793, 8.821, 22.411], [2.537, 3.948, 19.34], [5.991, 4.412, 19.413], [2.544, 2.453, 22.114], [9.543, 7.706, 22.119], [7.793, 8.82, 22.41], [9.542, 10.233, 21.929], [4.351, 1.962, 17.603], [6.042, 7.706, 22.118], [2.542, 10.234, 21.927], [9.542, 6.228, 23.501], [9.541, 0.986, 23.51], [2.542, 6.229, 23.501], [8.274, 7.936, 16.21], [9.119, 5.854, 19.953], [0.793, 2.13, 23.926], [9.562, 2.619, 19.552], [6.042, 0.982, 23.508], [6.409, 9.817, 18.33], [9.58, 9.674, 19.694], [4.81, 6.172, 19.301], [9.022, 5.269, 15.721], [0.356, 0.937, 19.55], [4.264, 4.026, 17.888], [7.875, 3.715, 20.295], [9.542, 2.454, 22.115], [4.297, 10.185, 23.883], [1.549, 0.614, 15.653], [4.294, 4.933, 23.871], [9.518, 4.616, 18.519], [0.908, 9.022, 20.369], [4.602, 2.31, 15.535], [6.095, 1.641, 14.518], [9.544, 4.982, 21.914], [6.041, 2.454, 22.115], [7.791, 3.568, 22.396], [2.543, 7.708, 22.119], [4.279, 3.675, 20.344], [4.014, 6.098, 17.427], [2.543, 0.984, 23.509], [9.599, 10.028, 17.639], [0.793, 7.374, 23.93], [6.631, 8.223, 11.802], [4.161, 0.071, 16.776], [8.336, 3.5, 16.361], [0.938, 4.52, 13.927], [0.324, 6.959, 16.968], [6.16, 10.133, 14.892], [5.782, 7.441, 17.336], [2.314, 2.317, 18.054], [7.696, 9.895, 16.351], [0.776, 7.064, 12.726], [4.758, 5.673, 15.578], [6.831, 4.694, 17.444], [6.831, 6.31, 15.632], [4.336, 8.783, 20.198], [9.662, 7.558, 19.184], [7.201, 6.876, 13.846], [8.834, 0.015, 14.519], [0.741, 3.578, 20.279], [3.707, 4.117, 13.797], [2.887, 9.462, 15.678], [0.648, 3.722, 9.767], [7.25, 1.542, 16.383]]}, "structure_after_r2SCAN": {"cell_angstrom": [10.5, 10.5, 29.0], "elements": "O Si Si O Si Si O O O O O O O O Si Si O Si O O Si O Si O O O O O O O O O Si Si Si Si O Si O O O O O O O O O Si Si Si O O Si O Si Si Si O O Si O Si O O O O O O O O Si O O O O Hf O Hf Hf O O Hf O O Hf O O O O O O O O O Hf O O O O Hf Hf O Hf Hf Hf O O Hf O Hf O O Hf Hf Hf O Hf O Hf Hf O Hf O O O O O O O O O O O O Hf O O Hf O O Hf Hf O O Ba O Pa O Ba O O O Pa Ba O O Pa O O O O O Ba Pa O O", "tags": "0011110101001001111010101000011110000011100111111000010001011110000010012121122121112112222211121212122112222122222112121111111221211112222112121111111111111111111111", "positions_angstrom": [[3.792, 8.636, 7.456], [7.759, 6.128, 5.723], [9.8, 1.107, 9.184], [4.428, 8.957, 12.302], [10.315, 8.801, 8.622], [0.838, 10.033, 11.031], [2.529, 9.743, 5.527], [4.243, 5.174, 9.645], [0.84, 8.974, 7.33], [9.53, 7.398, 8.695], [9.82, 1.981, 7.859], [0.315, 0.647, 5.839], [0.521, 8.736, 10.079], [5.934, 2.507, 5.433], [5.158, 8.145, 8.198], [6.549, 1.344, 11.227], [9.78, 4.108, 11.859], [3.2, 1.023, 8.902], [5.391, 1.491, 12.318], [5.305, 6.587, 7.815], [0.312, 3.326, 12.916], [7.894, 6.068, 7.334], [3.597, 5.902, 10.948], [7.062, 10.428, 5.387], [6.355, 2.529, 10.044], [6.581, 5.103, 5.275], [7.075, 1.338, 7.585], [5.059, 8.904, 5.15], [7.426, 7.683, 5.314], [4.969, 8.33, 9.789], [2.123, 9.558, 11.811], [6.447, 0.204, 10.012], [9.584, 3.7, 10.298], [0.003, 4.905, 5.862], [1.467, 10.311, 6.612], [2.9, 5.617, 5.656], [6.392, 8.9, 7.455], [5.436, 4.038, 5.74], [2.333, 4.8, 11.114], [2.854, 7.353, 10.722], [0.694, 0.795, 9.986], [0.161, 3.307, 5.709], [8.515, 2.015, 5.536], [4.525, 5.849, 12.205], [9.956, 2.071, 13.507], [9.008, 2.167, 10.17], [2.926, 2.418, 9.744], [9.242, 0.66, 13.05], [6.094, 1.376, 8.863], [7.073, 1.446, 5.966], [10.377, 5.223, 7.461], [4.625, 1.343, 8.164], [3.629, 8.592, 5.82], [8.807, 4.941, 9.591], [6.535, 8.962, 5.816], [9.963, 1.967, 6.239], [4.356, 5.309, 8.08], [7.218, 2.642, 14.352], [9.2, 5.596, 5.141], [1.875, 3.329, 10.535], [3.32, 10.22, 9.83], [3.557, 8.935, 10.947], [9.306, 10.104, 8.738], [1.372, 5.433, 5.188], [4.016, 4.548, 5.069], [2.956, 5.472, 7.282], [5.168, 4.098, 7.356], [2.117, 0.875, 7.686], [7.818, 0.924, 12.236], [3.246, 7.139, 5.248], [9.157, 5.873, 8.314], [10.092, 10.214, 12.049], [4.539, 6.221, 23.312], [3.427, 6.729, 16.021], [1.042, 9.035, 23.268], [6.455, -0.451, 19.305], [6.228, 1.284, 18.337], [1.041, 2.415, 21.778], [4.542, 7.667, 21.79], [4.329, -0.258, 18.857], [6.293, 3.83, 21.296], [1.05, -0.152, 16.892], [1.577, 7.585, 14.257], [2.263, 8.772, 17.29], [4.54, 2.414, 21.78], [9.897, 1.069, 17.017], [1.426, 2.583, 11.923], [6.293, 9.08, 21.306], [1.04, 3.78, 23.253], [8.039, 9.034, 23.267], [8.043, 3.782, 23.253], [2.791, 3.829, 21.297], [7.52, 5.116, 19.21], [8.479, -0.154, 19.244], [2.947, 8.825, 19.176], [8.038, 0.977, 23.308], [7.956, 7.763, 19.728], [8.038, 6.221, 23.311], [2.439, 4.62, 17.7], [6.29, 5.077, 22.883], [6.345, 6.77, 18.787], [4.539, 0.975, 23.311], [1.041, 7.668, 21.793], [2.759, 3.022, 18.785], [6.217, 3.36, 18.901], [2.791, 1.3, 21.495], [9.791, 6.554, 21.501], [8.041, 7.668, 21.792], [9.789, 9.08, 21.311], [4.522, 1.006, 17.088], [6.29, 6.554, 21.5], [2.79, 9.081, 21.308], [9.79, 5.075, 22.883], [9.789, -0.167, 22.892], [2.79, 5.076, 22.883], [8.354, 7.282, 15.209], [9.402, 4.684, 19.317], [1.041, 0.977, 23.307], [9.802, 1.418, 19.042], [6.29, -0.171, 22.89], [6.645, 8.77, 17.809], [9.831, 8.498, 19.079], [5.064, 5.147, 18.789], [9.107, 4.409, 15.299], [0.636, -0.204, 18.996], [4.493, 3.065, 17.368], [8.144, 2.586, 19.698], [9.79, 1.302, 21.497], [4.545, 9.033, 23.264], [1.84, -0.258, 15.102], [4.542, 3.78, 23.253], [9.729, 3.408, 17.859], [1.163, 7.855, 19.726], [4.548, 1.58, 15.068], [6.115, 0.911, 14.204], [9.791, 3.829, 21.295], [6.289, 1.301, 21.496], [8.039, 2.416, 21.778], [2.791, 6.555, 21.5], [4.467, 2.585, 19.757], [4.307, 5.157, 16.876], [2.79, -0.169, 22.89], [9.872, 8.885, 17.054], [1.041, 6.221, 23.312], [6.549, 7.832, 11.921], [4.557, -0.811, 16.016], [8.566, 2.51, 16.0], [1.06, 4.352, 13.841], [0.662, 6.001, 16.256], [6.616, 9.383, 14.157], [6.178, 6.346, 16.817], [2.502, 1.34, 17.534], [7.871, 9.124, 15.876], [0.544, 6.761, 12.276], [5.103, 4.686, 15.076], [7.087, 3.614, 16.983], [7.132, 5.339, 15.0], [4.591, 7.702, 19.593], [9.906, 6.377, 18.519], [7.333, 5.748, 13.117], [9.075, -0.077, 14.441], [0.957, 2.528, 19.671], [3.788, 3.499, 13.367], [3.182, 8.601, 14.956], [0.569, 3.645, 9.641], [7.121, 0.663, 16.052]]}, "run_times": ["melt and quench of 2 cells with the learned potential PET-MAD, 64 runs (166 atoms): 2,533 to 7,048 s each on 4 vCPUs (AMD EPYC, Intel Xeon).", "r²SCAN relaxation, 128 runs (166 atoms): 292 to 1,799 s each on 16 vCPUs (AMD EPYC, Intel Xeon).", "HSE06 single point, 4 runs (166 atoms): 450 to 884 s each on 16 vCPUs (AMD EPYC, Intel Xeon)."]}